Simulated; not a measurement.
{"formula": "LiTl2EuCl6", "space_group": "P2_1/c", "property": "Mössbauer parameters", "of": {"nucleus": "151Eu"}, "method": {"name": "r²SCAN+rVV10", "program": "dft", "known_error": "In our tests its isomer shifts missed 26 measured ones by 1.3 mm/s on average, of a range of 14."}, "notes": ["The parameters are for atoms at rest. Velocities are for the γ ray of 21.54 keV. The coupling is eQVzz, for the ground level's tabulated quadrupole moment Q of +903 mb (Stone, IAEA, INDC(NDS)-0833, 2021).", "The isomer shift is against EuF₃, from the density at the nucleus by a straight line that is fitted to the measured shifts of 26 sites. It spreads the shifts of Eu(II) about half as widely again as they are measured. For Eu(III) it has held only in oxides and a fluoride. Beside Cl and Br, r²SCAN left that ion partly divalent, and its shift 4 mm/s too low. We haven't compared this nucleus's calculated couplings with measured ones.", "Spin–orbit coupling is left out, which can move the gradients at and beside Tl and Eu. In our tests it moved some heavy elements' by next to nothing, and Bi's in Bi₂Se₃ by over half.", "The gradients are those of the magnetic state, whose order, uneven filling of the orbitals or slight distortion can give a site a gradient or an asymmetry that the structure's symmetry forbids.", "The remaining notes are on the crystal's structure and ground state.", "r²SCAN puts Eu's filled 4f levels too high, which narrows the gap of a compound of divalent Eu or closes it, and its volume can be 5% too small. It also binds trivalent Eu too weakly, by about 0.6 eV for each Eu atom beyond its usual error, in our test against measurement.", "Beside the open 4f shell of trivalent Ce, Eu or Yb, the gap in r²SCAN+rVV10 usually opens at the 4f levels, and was 4 to 8 times too narrow in our tests on five oxides.", "r²SCAN+rVV10 can choose the wrong magnetic order, or give one to a crystal that really has none."], "caution": "The crystal's structure or ground state is in some doubt; see the notes after the results.", "structure": {"cell": {"a": 7.194, "b": 7.239, "c": 12.465, "beta": 124.94}, "sites": [["Li", "2a", 0, 0, 0], ["Tl", "4e", 0.2334, 0.0551, 0.7459], ["Eu", "2d", 0.5, 0, 0.5], ["Cl", "4e", 0.1599, 0.2094, 0.4644], ["Cl", "4e", 0.2495, 0.6996, 0.4604], ["Cl", "4e", 0.3182, 0.0039, 0.2427]], "relaxed_in": "r²SCAN+rVV10", "starting_structure": "a guess, made by putting other elements into another crystal's structure, and relaxing or resizing it with learned potentials"}, "values": {"sites": {"Eu": {"isomer_shift_mm_per_s": -0.1, "quadrupole_coupling_mm_per_s": null}}}, "ground_state": {"method": "r²SCAN+rVV10", "program": "dft", "energy_above_hull_meV_per_atom": 52, "magnetic_order": "antiferromagnetic", "kind_of_order_is_decided_in_this_method": false}, "notes_on_the_results": {"notes": ["At Eu the calculation gives a quadrupole coupling eQVzz of +1.08 mm/s, from Vzz = +0.86 at 48° to its shortest bond (to Cl) and η = 0.44, with Vzz in 10²¹ V/m².", "No quadrupole coupling is given as a value, since the f shell isn't half full, and this calculation can't be relied on for which of its orbitals are filled.", "No hyperfine field is given, since in our tests at Eu and Gd its contact part was 3 to 8 times the whole measured field.", "The remaining notes are on the crystal's structure and ground state.", "The crystal's relaxation began in space group P-1 with 20 atoms in the primitive cell, and ended within 0.03 Å of the higher symmetry of space group P2_1/c.", "Its Eu has a moment of about 6 μB, which marks it as trivalent, or nearly so. The real trivalent ion has no moment in its ground state, since its orbital moment, which is left out here, cancels its spin. r²SCAN+rVV10 also puts its one empty majority-spin 4f level at or just above the Fermi level, which closes any real gap or makes it far too narrow.", "The magnetic order is undecided, since the lowest states are too close to rank with confidence. The spins lie 7.2 Å or more apart and hardly couple, so they would be paramagnetic at all but the lowest temperatures.", "The gap depends on the order: in r²SCAN+rVV10 and on the same k-points, another state, with a net moment of 6.0 μB per formula unit, has a gap that is 0.06 eV narrower.", "The ground state's band edges weren't searched for again with spin–orbit coupling, so its gap with that may be too wide."]}, "run_times": {"this_property": ["r²SCAN+rVV10 single point with electric field gradients (40 atoms, 36 k-points, spin-polarised): 39 min on 16 vCPUs (Intel Xeon)."]}}